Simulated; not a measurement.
{"formula": "Pd3Zn4", "space_group": "R-3m", "property": "optical response and colour of a metal", "method": {"name": "r²SCAN", "program": "dft", "known_error": "In our tests on 21 metals, its reflectance near 633 nm missed the measured one by 4 percentage points in the median, but by 19 to 28 in copper, TiN and AuAl₂, and in an earlier test by 38 in VN."}, "notes": ["The spectrum is that of independent particles, without local fields or spin–orbit coupling. The free electrons' damping isn't calculated, but taken as 0.1 eV. The transitions between bands are smeared by 0.1 eV, and their lifetimes, which would smooth peaks and dips, are left out.", "A reflectance is a flat surface's at normal incidence, and the colour is that of its mirror reflection in daylight. They and ε are means over polarisations. The film is free-standing and has that mean ε, and the sunlight is AM1.5G. The sphere is far smaller than the wavelength, and a value for a range is a mean over photon energy.", "The lowest plasmon is taken as the first energy at which ε₁ rises through zero with an ε₂ under 2, or under 5 if that zero is sharp. The strongest peak of energy loss can lie far higher. Over 8 eV ε₁ often grazes zero, so the plasmon can be many eV wide, and another zero could have counted. Its energy hasn't been tested against measurement."], "structure": {"cell": {"a": 4.258, "c": 20.289}, "sites": [["Pd", "3a", 0, 0, 0], ["Pd", "6c", 0, 0, 0.2537], ["Zn", "6c", 0, 0, 0.1294], ["Zn", "6c", 0, 0, 0.3842]], "relaxed_in": "r²SCAN", "starting_structure": "a calculated one from the Alexandria database"}, "values": {"unscreened_plasma_energy_of_free_electrons_eV": 6.77, "least_unscreened_plasma_energy_over_polarisations_eV": 6.59, "polarisation_of_plasmon_and_onset": "none, as they are those of the mean ε", "lowest_plasmon_eV": 11.55, "interband_onset_eV": null, "reflectance_percent": {"450 nm": 56, "550 nm": 57, "633 nm": 67, "650 nm": 71}, "permittivity_at_633_nm": {"ε1": -8.6, "ε2": 7.8}, "interband_ε2": {"0.5 eV": 114, "0.75 eV": 41, "1 eV": 18, "1.25 eV": 15, "1.5 eV": 8.3, "2 eV": 7.5, "3 eV": 7.5, "5 eV": 4.7}, "plasmonic_quality_−ε1/ε2_at_633_nm": 1.1, "colour_CIELAB": {"L*": 81, "a*": 5, "b*": 3, "C*": 5}, "sunlight_absorbed_by_an_opaque_piece_percent": 25, "daylight_through_a_10_nm_film_percent": 39, "width_of_hyperbolic_range_eV": 0.0, "absorption_of_a_small_sphere_in_water_um2_per_um3": {"400 to 700 nm": 27, "700 to 1350 nm": 2.7}, "mean_interband_ε2_from_800_to_2500_nm": 33}, "ground_state": {"method": "r²SCAN", "program": "dft", "energy_above_hull_meV_per_atom": 88, "magnetic_order": "none"}, "notes_on_the_results": {"notes": ["The free electrons' plasma energy is 6.77 eV (6.9 across c and 6.6 along c). The mean ε₁ first rises through zero at 6.88 eV, but with an ε₂ of 3.1 that is too damped to count as a plasmon. With such a loss a zero counts only if its width is under a fifth of its energy, and this one's width is 3.03 eV. The lowest zero that is sharp, or has little loss, is the plasmon at 11.55 eV.", "Up to 8 eV, the mean ε₂ of the transitions between bands has a local peak of 10 at 2.4 eV. It is already over 1 at 0.3 eV, the lowest energy that is looked at, so no onset is given. A clear window, in which it stays under 1 just above the plasmon, is looked for only where the plasmon lies under 5 eV.", "At 633 nm, by axis, ε is −10 + 7.7i across c and −5.7 + 7.9i along c. Depending on the polarisation, it reflects 71% across c and 58% along c, a contrast of 13 points.", "The absorption of a small sphere of it in water has no strong, clear peak between 0.5 and 5 eV, but rises to 81 μm² per μm³ by 5 eV. The sphere's plasmon needs ε₁ near −3.5 and a small ε₂.", "From 7.20 eV to 7.48 eV, ε₁ is negative for one polarisation and positive for another, and that is the widest of several such stretches. But to count as hyperbolic it has to be larger in size than ε₂ in both, and no such range is 0.05 eV wide. Within that stretch it comes nearest at 7.32 eV, where ε is −0.09 + 3.2i across c and 0.38 + 3.1i along c.", "The remaining notes are on the crystal's structure and ground state.", "Another structure of this formula, one from Alexandria in space group Immm, lies 73 meV per atom below the crystal."]}, "run_times": {"this_property": ["r²SCAN single point with independent-particle optics (7 atoms, 675 k-points, 101 bands, k·p interpolation between the k-points): 66 s on 4 vCPUs (Intel Xeon)."]}}